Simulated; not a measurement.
{"formula": "Ba4In2Te2Se5", "space_group": "P4/mbm", "property": "point defect", "of": {"defect": "F on Te's site"}, "method": {"name": "r²SCAN+rVV10 supercell at one k-point, searched from several starting structures in PBEsol, corrected for its size, and set against HSE06's band edges", "program": "VASP 6.6.1, with our DFT code for the band edges and the permittivity, and pydefect 0.10.1 for the correction"}, "notes": ["Charges from +1 to −3 were calculated, in a supercell of 52 atoms whose images lie 12.2 Å apart. There, at one mean-value k-point, away from Γ, VASP relaxed 20 defect structures with PBEsol, and then, with r²SCAN+rVV10, the best at each charge that the defect held. A relaxation stops, often at its first step in the second functional, once it is predicted to gain under 4 meV more in the first or 8 meV in the second, and that gain is counted. One that runs out of steps may have up to 50 meV left. The size correction (after Kumagai and Oba) uses a static permittivity of 13.3 to 14.2 by axis.", "The remaining notes are on the crystal's structure and ground state.", "The gap in r²SCAN+rVV10 is typically 20 to 30% too narrow, by our tests.", "With spin–orbit coupling a gap in r²SCAN+rVV10 is usually too narrow, so it needn't be nearer the real one than the gap without."], "caution": "The crystal's structure or ground state is in some doubt; see the notes after the results.", "structure": {"cell": {"a": 8.605, "c": 11.338}, "sites": [["Ba", "4e", 0, 0, 0.2867], ["Ba", "4g", 0.155, 0.655, 0], ["In", "4f", 0, 0.5, 0.345], ["Te", "4h", 0.1815, 0.6815, 0.5], ["Se", "2a", 0, 0, 0], ["Se", "8k", 0.3408, 0.8408, 0.1977]], "relaxed_in": "r²SCAN+rVV10", "starting_structure": "a calculated one from the Materials Project"}, "values": {"host_band_gap_eV": 2.67, "stable_charges": [1, -1, -2, -3], "transition_levels": [{"charges": "+1/-1", "above_valence_band_eV": 1.26, "below_conduction_band_eV": 1.41}, {"charges": "-1/-2", "above_valence_band_eV": 2.21, "below_conduction_band_eV": 0.46}, {"charges": "-2/-3", "above_valence_band_eV": 2.29, "below_conduction_band_eV": 0.38}], "formation_energy_with_fermi_level_at_valence_band_top_eV": {"+1": 0.63, "-1": 3.14, "-2": 5.35, "-3": 7.64}, "formation_energy_with_fermi_level_in_mid_gap_eV": 1.81, "growth_for_these_energies": {"favours_the_defect": "most", "chemical_potentials_from_elements_at_0_K_eV": {"F": -4.66, "Te": -0.96}, "in_equilibrium_with": ["elemental In", "solid BaSe from the Materials Project", "solid Ba₂In₂Se₅ from the Materials Project", "solid Ba₇In₂Se₆F₈ from the Materials Project"]}, "unpaired_electrons": {"+1": 0, "-1": 0, "-2": 1, "-3": 0}}, "ground_state": {"method": "r²SCAN+rVV10", "program": "our DFT code", "energy_above_hull_meV_per_atom": 0, "magnetic_order": "none"}, "notes_on_the_results": {"notes": ["Aligned by the mean electrostatic potential, HSE06's valence-band top lies 0.30 eV below r²SCAN+rVV10's, and its conduction-band bottom 0.19 eV above r²SCAN+rVV10's, whose gap is 2.17 eV with the supercell's settings. These values leave out spin–orbit coupling, which narrows the ground state's gap by 0.14 eV. Unless it is said below, a deep level stays put while those edges move, so its depth changes by that edge's shift.", "The level (+1/−1) takes more than one electron at once (negative U), and there the charge 0 lies 0.43 eV higher with its hole self-trapped (and its self-interaction taken out).", "At a charge of +1, it has 2 In at 2.20 Å, where Te had 2 In at 2.82 Å, and lies 1.2 Å off the site. At a charge of −1, it has 2 Ba at 2.47 Å, where Te had 2 In at 2.82 Å (of which 2 In are now 3.64 to 3.71 Å away), and lies 2.1 Å off the site. At a charge of −2, with one unpaired electron and 50% of the atoms' spin on two In, it has 2 Ba at 2.46 Å, where Te had 2 In at 2.82 Å (of which 2 In are now 3.58 to 3.63 Å away), and lies 2.2 Å off the site. At a charge of −3, it has 2 Ba at 2.45 Å, where Te had 2 In at 2.82 Å (of which 2 In are now 3.53 Å away), and lies 2.3 Å off the site, and 2 In atoms have moved 0.7 to 0.8 Å towards the defect's site.", "The following capture's numbers are only for information, and aren't settled, since one of its two states is never stable. At a charge of 0 the defect can capture an electron from the conduction-band bottom, which frees 1.84 eV. The atoms then move, by 4.7 amu^½ Å in mass-weighted distance, and give 0.54 eV to phonons, so the emission peaks at 1.29 eV. Of that relaxation, 0.14 eV is the correction for the cell's size, mostly for the ions' polarisation beyond it. The motion and its forces are only those within the cell. By the forces that set off that motion, the phonons' mean energy is 18 meV, and so the Huang–Rhys factor is 31. That makes the band 0.23 eV wide at half its height in the cold, and 0.40 eV at 300 K. The two states' parabolas cross 0.77 eV up, which is the classical barrier to capture without light. Any error in HSE06's gap passes into these energies. This capture is at the level (0/−1), 0.83 eV above the valence-band top and 1.84 eV below the conduction-band bottom. That isn't among the levels above, since the state at a charge of 0 misses being stable by 0.43 eV where it comes nearest. In that state the hole traps itself. 29% of its orbital is on one Te, with 37% in all on two In nearby. The Te's 2 bonds to In, of 2.93 to 3.00 Å, shorten by between 0.10 and 0.14 Å, and its 4 bonds to Ba, of 3.80 to 3.93 Å, lengthen by between 0.03 and 0.12 Å.", "With the Fermi level at the valence-band top, the formation energy is 2.31 eV at a charge of 0. By these runs that charge is never stable.", "F₂ is taken as no richer than at 1000 K and 1 bar, and all else is at 0 K. With the Fermi level less than 0.12 eV below the conduction-band bottom its energy is below zero, so it would form until it had pushed the Fermi level back.", "The size correction reaches 1.6 eV, so the energy at a charge of −3 is less sure. By this method, the last electron at a charge of −3 is bound hardly more deeply, if at all, than one that traps itself in the perfect crystal, which gains perhaps 0.26 eV with its self-interaction avoided. So it may belong or pass to the host, and that charge may not be stable. The charge −2 is stable by only 0.04 eV, which is within this method's error, so it may not be stable at all. At a charge of −1, −2 and −3 it has moved so far that it is really an interstitial beside a vacancy. Only the nearest neighbours are listed, so longer bonds may be left out. HSE06 often makes so wide a gap too narrow, by a few tenths of an eV or, in the widest, by over 2 eV, so levels may lie further from one edge or both than is given, and one just inside the true gap may be missed. The edges' error also passes into the formation energies of charged states, and of those with a shallow or localised carrier.", "The remaining notes are on the crystal's structure and ground state.", "The ground state's band edges weren't searched for again with spin–orbit coupling, so its gap with that may be too wide."], "on_the_method": {"known_error": "Twenty donors' levels were 0.15 eV from measured ones on average, but the seven deeper than 0.1 eV were 0.4 off and the worst 1.4; formation energies were 0.5 eV off for Schottky and Frenkel pairs, nearly all in halides, and a like calculation of neutral oxygen vacancies was 0.8 eV off."}}, "run_times": {"this_property": ["Our DFT code, r²SCAN single point, 2 runs (26 atoms): 15 s (18 k-points) and 37 s (54 k-points) on 4 vCPUs (Intel Xeon 6975P-C).", "Our DFT code, r²SCAN single point with band energies, 3 runs (26 atoms, 18 k-points): from 27 s (bands at 4 k-points) to 97 s (bands at 16 k-points) on 4 vCPUs, summing to 2.8 min.", "Our DFT code, r²SCAN single point with band energies (26 atoms, 18 k-points, bands at 25 k-points): 4 s on one H100 GPU.", "Our DFT code, HSE06 single point with band energies (26 atoms, 18 k-points, bands at 3 k-points): 3.9 min on 32 vCPUs (AMD EPYC).", "Our DFT code, r²SCAN single point with band energies (26 atoms, 32 k-points, bands at 4 k-points): 33 s on 4 vCPUs (Intel Xeon 6975P-C).", "Our DFT code, r²SCAN DFPT Γ-point phonons, permittivity and Born charges with their ground state (26 atoms, 36 k-points, further k-points of its own for the field's response): 2.1 min on 16 vCPUs (AMD EPYC).", "pydefect, finite-size charge corrections, 25 runs: 2 to 3 s each on 4 vCPUs (AMD EPYC), summing to 56 s.", "Its runs, timed or not, include those on the perfect crystal, and any on an element, but not those behind its hull of competing phases."]}}